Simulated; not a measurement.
{"formula": "Cs2Ni(SO4)2·6H2O", "space_group": "P2_1/c", "property": "band gap", "method": {"name": "HSE06, without phonons or spin–orbit coupling", "program": "dft", "known_error": "In our tests on 44 magnetic insulators of 3d metals, HSE06 missed the measured gap, mostly an edge of absorption, by 0.7 eV on average, and was usually too wide."}, "notes": ["The least direct gap is taken within one spin.", "Excitations within a partly filled d shell can absorb light far below this gap.", "Coordinates of k are in the reciprocal axes of the conventional cell.", "The remaining notes are on the crystal's structure and ground state.", "r²SCAN+U can choose the wrong magnetic order, or give one to a crystal that really has none."], "caution": "The crystal's structure or ground state is in some doubt; see the notes after the results.", "structure": {"cell": {"a": 6.362, "b": 12.744, "c": 9.227, "beta": 106.93}, "sites": [["Cs", "4e", 0.3543, 0.1452, 0.6302], ["Ni", "2a", 0, 0, 0], ["H", "4e", 0.0152, 0.6809, 0.6493], ["H", "4e", 0.0737, 0.5942, 0.7745], ["H", "4e", 0.0844, 0.1283, 0.2344], ["H", "4e", 0.3079, 0.6383, 0.5234], ["H", "4e", 0.3145, 0.0977, 0.2076], ["H", "4e", 0.3331, 0.558, 0.404], ["S", "4e", 0.259, 0.6457, 0.1039], ["O", "4e", 0.0119, 0.1071, 0.8312], ["O", "4e", 0.0588, 0.6825, 0.1415], ["O", "4e", 0.1579, 0.1113, 0.1577], ["O", "4e", 0.1978, 0.5784, 0.9677], ["O", "4e", 0.2943, 0.563, 0.499], ["O", "4e", 0.3865, 0.7375, 0.0789], ["O", "4e", 0.3986, 0.5836, 0.2332]], "relaxed_in": "r²SCAN+U (U = 2.4 eV on Ni)", "starting_structure": "a calculated one from the Materials Project"}, "values": {"band_gap_eV": 6.36, "gap_type": "between opposite spins", "valence_top_at": "zone-boundary point k = (0.5, 0, 0)", "conduction_bottom_at": "Γ", "least_direct_gap_eV": 6.48, "least_direct_gap_at": "Γ", "sizes_of_the_largest_moments_within_atomic_spheres_μB": {"Ni": 1.75}}, "ground_state": {"method": "r²SCAN+U", "program": "dft", "energy_above_hull_meV_per_atom": 0, "band_gap_eV": 4.98, "magnetic_order": "ferromagnetic", "kind_of_order_is_decided_in_this_method": false}, "notes_on_the_results": {"notes": ["The valence top is in the majority spin, and the conduction bottom in the other.", "The remaining notes are on the crystal's structure and ground state.", "The magnetic order is undecided, since the lowest states are too close to rank with confidence."]}, "run_times": {"this_property": ["HSE06 single point with band energies (62 atoms, 8 k-points, bands at 5 k-points, spin-polarised): 68 s on 32 vCPUs (AMD EPYC)."]}}